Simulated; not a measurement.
{"formula": "Ti3TaAl2", "space_group": "P-3m1", "property": "optical response and colour of a metal", "method": {"name": "r²SCAN", "program": "dft", "known_error": "In our tests on 21 metals, its reflectance near 633 nm missed the measured one by 4 percentage points in the median, but by 19 to 28 in copper, TiN and AuAl₂, and in an earlier test by 38 in VN."}, "notes": ["The spectrum is that of independent particles, without local fields or spin–orbit coupling. The free electrons' damping isn't calculated, but taken as 0.1 eV. The transitions between bands are smeared by 0.1 eV, and their lifetimes, which would smooth peaks and dips, are left out.", "A reflectance is a flat surface's at normal incidence, and the colour is that of its mirror reflection in daylight. They and ε are means over polarisations. The film is free-standing and has that mean ε, and the sunlight is AM1.5G. The sphere is far smaller than the wavelength, and a value for a range is a mean over photon energy.", "The lowest plasmon is taken as the first energy at which ε₁ rises through zero with an ε₂ under 2, or under 5 if that zero is sharp. The strongest peak of energy loss can lie far higher. Over 8 eV ε₁ often grazes zero, so the plasmon can be many eV wide, and another zero could have counted. Its energy hasn't been tested against measurement."], "structure": {"cell": {"a": 4.566, "c": 5.474}, "sites": [["Ti", "1a", 0, 0, 0], ["Ti", "2d", "1/3", "2/3", 0.2686], ["Ta", "1b", 0, 0, 0.5], ["Al", "2d", "1/3", "2/3", 0.7626]], "relaxed_in": "r²SCAN", "starting_structure": "a guess, made by putting other elements into another crystal's structure, and relaxing or resizing it with learned potentials"}, "values": {"unscreened_plasma_energy_of_free_electrons_eV": 2.98, "least_unscreened_plasma_energy_over_polarisations_eV": 2.6, "polarisation_of_plasmon_and_onset": "along c", "lowest_plasmon_eV": 17.38, "interband_onset_eV": null, "reflectance_percent": {"450 nm": 53, "550 nm": 53, "633 nm": 54, "650 nm": 54}, "permittivity_at_633_nm": {"ε1": 3.9, "ε2": 25}, "interband_ε2": {"0.5 eV": 46, "0.75 eV": 37, "1 eV": 31, "1.25 eV": 28, "1.5 eV": 24, "2 eV": 24, "3 eV": 18, "5 eV": 7.2}, "colour_CIELAB": {"L*": 78, "a*": 1, "b*": 1, "C*": 1}, "sunlight_absorbed_by_an_opaque_piece_percent": 45, "daylight_through_a_10_nm_film_percent": 21, "width_of_hyperbolic_range_eV": 0.0, "absorption_of_a_small_sphere_in_water_um2_per_um3": {"400 to 700 nm": 12, "700 to 1350 nm": 4.8}, "mean_interband_ε2_from_800_to_2500_nm": 32}, "ground_state": {"method": "r²SCAN", "program": "dft", "energy_above_hull_meV_per_atom": 5, "magnetic_order": "none"}, "notes_on_the_results": {"notes": ["The free electrons' plasma energy is 2.98 eV (2.6 across c and 3.6 along c). The plasmon is given for light polarised along c, where the crystal conducts best. That polarisation's ε₁ first rises through zero at 1.02 eV, but with an ε₂ of 29 that is too damped to count as a plasmon. The lowest zero that is sharp, or has little loss, is the plasmon at 17.38 eV.", "Up to 8 eV, the mean ε₂ of the transitions between bands has a local peak of 8.5 at 7.2 eV. For light polarised along c, the ε₂ of the transitions between bands is already over 1 at 0.3 eV, the lowest energy that is looked at, so no onset is given. A clear window, in which it stays under 1 just above the plasmon, is looked for only where the plasmon lies under 5 eV.", "At 633 nm, by axis, ε is 2.4 + 29i across c and 7.0 + 17i along c. Depending on the polarisation, it reflects 58% across c and 47% along c, a contrast of 11 points.", "The absorption of a small sphere of it in water has no strong, clear peak between 0.5 and 5 eV, but rises to 68 μm² per μm³ by 5 eV. The sphere's plasmon needs ε₁ near −3.5 and a small ε₂.", "From 2.06 eV to 3.03 eV, ε₁ is negative for one polarisation and positive for another, and that is the widest of several such stretches. But to count as hyperbolic it has to be larger in size than ε₂ in both, and no such range is 0.05 eV wide. Within that stretch it comes nearest at 2.68 eV, where ε is −2.7 + 18i across c and 5.2 + 23i along c."]}, "run_times": {"this_property": ["r²SCAN single point with independent-particle optics (6 atoms, 800 k-points, 79 bands, k·p interpolation between the k-points): 43 s on 4 vCPUs (AMD EPYC)."]}}